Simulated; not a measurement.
{"formula": "LiInSn", "space_group": "F-43m", "property": "electron–phonon coupling and superconductivity", "method": {"name": "Harmonic phonons and their coupling to the electrons by linear response in PBEsol, with spin–orbit coupling, and then the isotropic Eliashberg equations, with an assumed μ* of 0.13, the conventional value (arXiv:cond-mat/9604124), which we take at the phonons' root mean square energy", "program": "dft", "known_error": "In our tests on 11 heavy superconductors it gave 0.4 to 3.4 times the measured transition temperatures, and typically 0.8 times."}, "notes": ["The mesh of phonons stands for a supercell 14 Å wide. The electrons' smearing of 0.4 eV, with which the phonons were calculated, can hide a weak charge-density wave. For the sums over the Fermi surface, the phonons and their coupling were interpolated onto a much denser mesh.", "A transition temperature of zero means that none was found down to 0.1 K.", "It's in PBEsol since we don't run r²SCAN's linear response with spin–orbit coupling.", "The remaining notes are on the crystal's structure and ground state.", "A real form can lie above another if it is made at high pressure or temperature. DFT can also misrank two forms, as r²SCAN puts rutile above anatase, and hcp Co above bcc."], "caution": "Some of these results are doubtful; see the notes after them.", "values": {"electron_phonon_coupling_lambda": 0.07, "lambda_by_the_element_that_moves": {"Li": 0.01, "In": 0.03, "Sn": 0.03}, "three_lowest_branches_share_of_lambda_percent": 53, "most_strongly_coupled_share_of_the_zone_that_gives_half_of_lambda_percent": 9, "superconducting_temperature_K": 0.0, "superconducting_temperature_at_other_mu_star_K": {"0.10": 0, "0.16": 0}, "superconducting_temperature_anisotropic_K": 0.0, "sommerfeld_coefficient_with_phonon_enhancement_mJ_per_K2_per_mol_of_formula_units": 0.49, "states_of_both_spins_at_fermi_level_per_eV_per_atom": 0.07, "plasma_energy_eV": 2.0, "root_mean_square_fermi_speed_1e6_m_per_s": 0.76, "coupling_weighted_logarithmic_mean_phonon_energy_meV": 9.1, "coupling_weighted_root_mean_square_phonon_energy_meV": 16, "lambda_times_mean_square_phonon_energy_meV2": 19, "phonon_energy_below_which_half_of_lambda_lies_meV": 11, "highest_phonon_energy_meV": 33}, "structure": {"cell": {"a": 6.713}, "sites": [["Li", "4a", 0, 0, 0], ["In", "4c", 0.25, 0.25, 0.25], ["Sn", "4b", 0.5, 0.5, 0.5]], "relaxed_in": "r²SCAN", "starting_structure": "a measured one from the Crystallography Open Database"}, "ground_state": {"method": "r²SCAN", "program": "dft", "energy_above_hull_meV_per_atom": 36, "magnetic_order": "none"}, "notes_on_the_results": {"notes": ["The values aren't for the structure given, but for the one to which it relaxes again in PBEsol without spin–orbit coupling, where its volume is 1.8% smaller.", "With an eighth of the points on the mesh for the Fermi surface, λ comes out 4% higher. The full mesh's density of states is within 3% of the converged one. The phonons' own mesh wasn't refined. The phonons were calculated directly at none of the wavevectors that would double the primitive cell, so an instability there could be missed.", "The remaining notes are on the crystal's structure and ground state.", "The crystal lies 36 meV per atom above another structure of this formula, one from the Materials Project in space group F-43m too but with its atoms arranged differently.", "The ground state's bands, in r²SCAN, touch or overlap only slightly, and that functional can close a real gap."]}, "run_times": {"this_property": ["PBEsol single point (3 atoms, 5×5×5 k-mesh): 5 s on 4 vCPUs (Intel Xeon).", "PBEsol relaxation, 2 runs (3 atoms, 4 steps): 11 s (8×8×8 k-mesh) and 14 s (14×14×14 k-mesh) on 4 vCPUs (Intel Xeon).", "PBEsol+SOC DFPT electron–phonon coupling with its ground state, Boltzmann resistivity and Eliashberg equations (3 atoms, 9×9×9 k-mesh, 3×3×3 q-mesh, 26×26×26 fine k- and q-mesh): 10 min on 60 vCPUs (Intel Xeon).", "Together these used 11 vCPU-hours."]}}